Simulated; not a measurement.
{"formula": "YCuSnSe3", "space_group": "Cmcm", "property": "electric field gradients and quadrupole couplings", "method": {"name": "r²SCAN", "program": "dft", "known_error": "In our tests on 74 crystals, 83 quadrupole couplings of various elements lay typically 10% from the measured ones, and within 25% four times in five, though small ones can be far off."}, "notes": ["The gradients are for atoms at rest. Vzz is the tensor's principal value of largest size. A coupling is the size of eQVzz/h, for the isotope's tabulated quadrupole moment Q (Stone, IAEA, INDC(NDS)-0833, 2021). A site's number counts its element's sites in the structure's order.", "Spin–orbit coupling is left out, which can move the gradients at and beside Sn. In our tests it moved some heavy elements' by next to nothing, and Bi's in Bi₂Se₃ by over half.", "The remaining notes are on the crystal's structure and ground state.", "r²SCAN puts Cu's and Ag's filled d levels too high, so such a compound's gap is typically 0.6 to 1.1 eV too narrow, and can close."], "caution": "Some of these results are doubtful; see the notes after them.", "structure": {"cell": {"a": 4.017, "b": 13.418, "c": 10.585}, "sites": [["Y", "4a", 0, 0, 0], ["Cu", "4c", 0, 0.4715, 0.25], ["Sn", "4c", 0, 0.7622, 0.25], ["Se", "4c", 0, 0.0823, 0.25], ["Se", "8f", 0, 0.3582, 0.0697]], "relaxed_in": "r²SCAN", "starting_structure": "a calculated one from the Open Quantum Materials Database"}, "values": {"sites": {"Y": {"Vzz_1e21_V_per_m2": -0.91, "asymmetry": 0.98}, "Cu": {"Vzz_1e21_V_per_m2": 1.09, "asymmetry": 0.14, "Vzz_axis": "along a", "isotope": "63Cu", "quadrupole_coupling_size_MHz": 5.77, "highest_NQR_line_MHz": 2.9}, "Sn": {"Vzz_1e21_V_per_m2": -3.92, "asymmetry": 0.24}, "Se1": {"Vzz_1e21_V_per_m2": -12.6, "asymmetry": 0.13}, "Se2": {"Vzz_1e21_V_per_m2": 3.99, "asymmetry": 0.19}}}, "ground_state": {"method": "r²SCAN", "program": "dft", "energy_above_hull_meV_per_atom": 47, "magnetic_order": "none"}, "notes_on_the_results": {"notes": ["By Löwdin's projections, Cu's d orbitals hold 9.79 electrons, and dxy + dx²−y² − (dxz + dyz)/2 − dz² is −0.01, with z along the axis of Vzz. These counts move charge from anions to cations, so they compare only between sites with like neighbours, and to about 0.03 electron. A positive imbalance makes Vzz more positive, but uneven p orbitals, which aren't counted, often outweigh it.", "Where the asymmetry is near 1, Vzz's sign and axis say little."]}, "run_times": {"this_property": ["r²SCAN single point with electric field gradients (12 atoms, 144 k-points): 24 s on 4 vCPUs (AMD EPYC).", "r²SCAN single point (12 atoms, 144 k-points): 37 s on 4 vCPUs (AMD EPYC).", "Together these used 4.1 vCPU-minutes."]}}